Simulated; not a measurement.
{"formula": "KGaSb", "space_group": "Pmmn", "property": "electric field gradients and quadrupole couplings", "method": {"name": "r²SCAN+rVV10", "program": "dft", "known_error": "In our tests on 74 crystals, 83 quadrupole couplings of various elements lay typically 10% from the measured ones, and within 25% four times in five, though small ones can be far off."}, "notes": ["The gradients are for atoms at rest. Vzz is the tensor's principal value of largest size. A coupling is the size of eQVzz/h, for the isotope's tabulated quadrupole moment Q (Stone, IAEA, INDC(NDS)-0833, 2021).", "Spin–orbit coupling is left out, which can move the gradients at and beside Sb. In our tests it moved some heavy elements' by next to nothing, and Bi's in Bi₂Se₃ by over half."], "caution": "Some of these results are doubtful; see the notes after them.", "structure": {"origin_choice": 2, "cell": {"a": 4.961, "b": 5.063, "c": 7.437}, "sites": [["K", "2a", 0.25, 0.25, 0.171], ["Ga", "2b", 0.25, 0.75, 0.5047], ["Sb", "2a", 0.25, 0.25, 0.6811]], "relaxed_in": "r²SCAN+rVV10", "starting_structure": "a calculated one from the Alexandria database"}, "values": {"sites": {"K": {"Vzz_1e21_V_per_m2": -0.59, "asymmetry": 0.24, "isotope": "39K", "quadrupole_coupling_size_MHz": 0.862, "highest_NQR_line_MHz": 0.435}, "Ga": {"Vzz_1e21_V_per_m2": null}, "Sb": {"Vzz_1e21_V_per_m2": -15.3, "asymmetry": 0.14, "Vzz_axis": "along c", "isotope": "121Sb", "quadrupole_coupling_size_MHz": 200, "highest_NQR_line_MHz": 59.9}}}, "ground_state": {"method": "r²SCAN+rVV10", "program": "dft", "energy_above_hull_meV_per_atom": 50, "magnetic_order": "none"}, "notes_on_the_results": {"notes": ["In 10²¹ V/m², Vzz comes out as +0.26 (asymmetry 0.99) at Ga. That isn't given as a value, since it changes much with the k-points.", "By Löwdin's projections, Sb's p orbital along the axis of Vzz holds 1.43 electrons, and the two across it 1.14 each on average. These counts move charge from anions to cations, so they compare only between sites with like neighbours, and to about 0.03 electron. In our tests such counts followed large changes of a gradient, but not always those of about 10%.", "At K, a coarser mesh of k-points may change the gradient by up to a quarter, or by 0.04 × 10²¹ V/m² where it is small.", "Where the asymmetry is near 1, Vzz's sign and axis say little."]}, "run_times": {"this_property": ["r²SCAN+rVV10 single point with electric field gradients, 2 runs (6 atoms): 14 s (972 k-points) and 26 s (2,112 k-points) on 16 vCPUs (Intel Xeon).", "r²SCAN+rVV10 single point (6 atoms, 480 k-points): 47 s on 4 vCPUs (Intel Xeon).", "Together these used 14 vCPU-minutes."]}}